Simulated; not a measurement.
{"formula": "MgZnO2", "space_group": "R-3m", "property": "Bader charges", "method": {"name": "r²SCAN, with Bader's analysis of the density", "program": "our DFT code", "known_error": "In our tests on over 100 crystals, our DFT code's and VASP's mean charges of an element differed by 0.01 e in the median, and by about 0.3 e at most, in perchlorates, where our DFT code's match a calculation with all the electrons."}, "notes": ["A Bader charge is not an oxidation state: in a salt it's usually smaller, and in an alloy it also counts how the atoms share the space.", "Our own script averages the atoms' charges, and gives any maximum of the density on a bond between two like atoms of a non-metal or metalloid to those atoms.", "The remaining notes are on the crystal's structure and ground state.", "The gap of an oxide of Zn, Cd, In or tetravalent Sn in r²SCAN is often half the real one."], "values": {"mean_charges_e": {"Mg": 1.76, "Zn": 1.03, "O": -1.4}, "mean_basin_volumes_Å3": {"Mg": 4.7, "Zn": 14.3, "O": 14.6}}, "structure": {"cell": {"a": 3.152, "c": 16.797}, "sites": [["Mg", "3a", 0, 0, 0], ["Zn", "3b", 0, 0, 0.5], ["O", "6c", 0, 0, 0.3962]], "relaxed_in": "r²SCAN", "starting_structure": "a calculated one from the Alexandria database"}, "ground_state": {"method": "r²SCAN", "program": "our DFT code", "energy_above_hull_meV_per_atom": 266, "magnetic_order": "none"}, "notes_on_the_results": {"notes": ["The remaining notes are on the crystal's structure and ground state.", "Another structure of this formula, one from the Materials Project in space group R-3m too but 21% smaller in volume, lies 216 meV per atom below the crystal."]}, "run_times": {"this_property": ["Our DFT code, r²SCAN single point with Bader charges (4 atoms, 864 k-points): 4 s on 4 vCPUs (Intel Xeon)."]}}